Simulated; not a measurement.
{"formula": "C26H22CuN8O12", "space_group": "P-1", "property": "effective masses", "method": {"name": "r²SCAN+rVV10 without spin–orbit coupling or phonons, as the bare bands' conductivity masses, averaged over each edge's carriers at 300 K", "program": "The DFT code and BoltzTraP2 26.3.1"}, "notes": ["A carrier's mass is the harmonic mean over directions.", "The distance to the next band is the least at one k-point, among the states within 0.1 eV of the edge.", "A density-of-states mass is that of one band with both spins which would hold as many carriers.", "The moments are held in their order, which a real crystal may have lost at 300 K. Another order, even of nearly the same energy, can halve or double a heavy mass.", "Values are capped at 50 mₑ. A heavier mass is only rough, and the interpolation's noise can make it far too light.", "Coordinates of k are in the reciprocal axes of the conventional cell.", "The remaining notes are on the crystal's structure and ground state.", "Without a U, the gap in r²SCAN+rVV10 of a compound with moments on an open d shell can be several times too narrow.", "r²SCAN+rVV10 can choose the wrong magnetic order, or give one to a crystal that really has none."], "caution": "Some of these results are doubtful; see the notes after them.", "structure": {"cell": {"a": 7.474, "b": 8.799, "c": 11.566, "alpha": 69.51, "beta": 70.78, "gamma": 74.42}, "sites": [["Cu", "1a", 0, 0, 0], ["C", "2i", 0.0372, 0.651, 0.8208], ["C", "2i", 0.0787, 0.6955, 0.9099], ["C", "2i", 0.0651, 0.2641, 0.6922], ["C", "2i", 0.0762, 0.7927, 0.3443], ["C", "2i", 0.0811, 0.0861, 0.1967], ["C", "2i", 0.1954, 0.9185, 0.2385], ["C", "2i", 0.3135, 0.862, 0.124], ["C", "2i", 0.3682, 0.4131, 0.3015], ["C", "2i", 0.3999, 0.2384, 0.3806], ["C", "2i", 0.4149, 0.8196, 0.9375], ["C", "2i", 0.4516, 0.73, 0.583], ["C", "2i", 0.4408, 0.2543, 0.0027], ["C", "2i", 0.4814, 0.5578, 0.6516], ["O", "2i", 0.113, 0.204, 0.7923], ["O", "2i", 0.1385, 0.3872, 0.5987], ["O", "2i", 0.2634, 0.492, 0.2316], ["O", "2i", 0.3179, 0.1196, 0.4041], ["O", "2i", 0.3331, 0.815, 0.5129], ["O", "2i", 0.416, 0.4356, 0.6633], ["N", "2i", -0.0048, 0.1403, 0.1026], ["N", "2i", 0.062, 0.2092, 0.2459], ["N", "2i", 0.2622, 0.8913, 0.0178], ["N", "2i", 0.4936, 0.7766, 0.1135], ["H", "2i", -0.0057, 0.8457, 0.4231], ["H", "2i", 0.0642, 0.5349, 0.8012], ["H", "2i", 0.1299, 0.1997, 0.3124], ["H", "2i", 0.1545, 0.623, 0.9817], ["H", "2i", 0.1723, 0.6841, 0.385], ["H", "2i", 0.2411, 0.4153, 0.6223], ["H", "2i", 0.2971, 0.933, 0.282], ["H", "2i", 0.301, 0.3252, 0.0317], ["H", "2i", 0.3452, 0.9358, 0.4763], ["H", "2i", 0.4099, 0.827, 0.8437], ["H", "2i", 0.4416, 0.2739, 0.8129]], "relaxed_in": "r²SCAN+rVV10", "starting_structure": "a measured one from the Crystallography Open Database"}, "values": {"electron_mass_mₑ": "over 50", "electron_masses_by_direction_mₑ": {"at 23° from the normal to the bc plane": "over 50", "at 17° from b": "over 50", "at 5° from the normal to the ab plane": "over 50"}, "electron_density_of_states_mass_mₑ": 14, "effective_density_of_conduction_states_at_300_K_per_cm3": 1.3e+21, "conduction_bottom_at": "zone-boundary point k = (0, 0.5, 0.5)", "distance_to_the_next_conduction_band_of_its_spin_eV": 1.13, "distance_to_the_conduction_bottom_of_the_other_spin_eV": 1.13, "hole_mass_mₑ": 30, "hole_masses_by_direction_mₑ": {"at 5° from [101]": 13, "at 5° from the normal to the ac plane": 47, "at 25° from [10−1]": "over 50"}, "hole_density_of_states_mass_mₑ": 8.0, "effective_density_of_valence_states_at_300_K_per_cm3": 5.7e+20, "valence_top_at": "zone-boundary point k = (0, 0, 0.5)", "distance_to_the_next_valence_band_of_its_spin_eV": 0.1, "distance_to_the_valence_top_of_the_other_spin_eV": 0.14}, "ground_state": {"method": "r²SCAN+rVV10", "program": "dft", "energy_above_hull_meV_per_atom": 236, "magnetic_order": "ferromagnetic", "kind_of_order_is_decided_in_this_method": false}, "notes_on_the_results": {"notes": ["Electrons, whose edge lies at the zone-boundary point k = (0, 0.5, 0.5): 780 mₑ at 23° from the normal to the bc plane, 2400 at 17° from b and 14000 at 5° from the normal to the ab plane, with a harmonic mean of 1700. Their density-of-states mass, that of one band with both spins which would hold as many carriers as all their valleys do, is 13.7 mₑ. At the edge's own wavevector, the next band of its spin lies 1.15 eV higher. Among the states within 0.1 eV of the edge, that vertical distance falls to about 1.13 eV. The other spin's edge lies about 1.13 eV higher.", "Holes, whose edge lies at the zone-boundary point k = (0, 0, 0.5): 12.9 mₑ at 5° from [101], 46.6 at 5° from the normal to the ac plane and 720 at 25° from [10−1], with a harmonic mean of 29.9. Their density-of-states mass, that of one band with both spins which would hold as many carriers as all their valleys do, is 8.05 mₑ. At the edge's own wavevector, the next band of its spin lies 0.24 eV lower. Among the states within 0.1 eV of the edge, that vertical distance falls to about 0.10 eV. The other spin's edge lies about 0.14 eV lower.", "HSE06 puts the valence top at zone-boundary point k = (0.5, 0.5, 0.5), so the holes' masses may differ from these.", "The gap of these bands, 2.03 eV, is well under HSE06's, 4.12, but HSE06 can overstate the gaps of such compounds, so either may be the nearer.", "The remaining notes are on the crystal's structure and ground state.", "Its volume ends 6% smaller than in the measured structure from which it began. The calculation leaves out thermal and zero-point expansion.", "The magnetic order is undecided, since the lowest states are too close to rank with confidence. The spins lie 7.5 Å or more apart and hardly couple, so they would be paramagnetic at all but the lowest temperatures."], "on_the_method": {"known_error": "We have no test on magnets or on crystals of molecules or on bands as narrow as its electrons' and holes', whose masses depend strongly on the functional, and whose real carriers often hop as small polarons."}}, "run_times": {"this_property": ["r²SCAN+rVV10 single point with band energies, 4 runs (69 atoms, 72 k-points, spin-polarised): from 2.5 min (bands at 50 k-points) to 5.6 min (bands at 320 k-points) on 16 vCPUs (Intel Xeon), summing to 18 min.", "BoltzTraP2, band interpolation and Boltzmann transport (69 atoms, 7 bands, 163 irreducible k-points): 3 s on 4 vCPUs (AMD EPYC).", "Together these used 4.7 vCPU-hours."]}}